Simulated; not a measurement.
{"formula": "MnGe2O6", "space_group": "P4_2/mnm", "property": "band gap", "method": {"name": "HSE06, without phonons or spin–orbit coupling", "program": "dft", "known_error": "In our tests on 44 magnetic insulators of 3d metals, HSE06 missed the measured gap, mostly an edge of absorption, by 0.7 eV on average, and was usually too wide."}, "notes": ["The least direct gap is taken within one spin.", "Excitations within a partly filled d shell can absorb light far below this gap.", "The remaining notes are on the crystal's structure and ground state.", "r²SCAN+U can choose the wrong magnetic order, or give one to a crystal that really has none."], "values": {"band_gap_eV": 2.54, "gap_type": "between opposite spins", "valence_top_at": "Γ", "conduction_bottom_at": "M", "least_direct_gap_eV": 2.79, "least_direct_gap_at": "Γ", "sizes_of_the_largest_moments_within_atomic_spheres_μB": {"Mn": 2.62}}, "structure": {"cell": {"a": 4.403, "c": 8.645}, "sites": [["Mn", "2a", 0, 0, 0], ["Ge", "4e", 0, 0, 0.3334], ["O", "4f", 0.3065, 0.3065, 0], ["O", "8j", 0.3059, 0.3059, 0.3322]], "relaxed_in": "r²SCAN+U (U = 1.7 eV on Mn)", "starting_structure": "a calculated one from the Alexandria database"}, "ground_state": {"method": "r²SCAN+U", "program": "dft", "energy_above_hull_meV_per_atom": 0, "band_gap_eV": 1.35, "magnetic_order": "ferromagnetic"}, "notes_on_the_results": {"notes": ["The valence top is in the minority spin, and the conduction bottom in the other.", "The remaining notes are on the crystal's structure and ground state.", "The gap depends on the magnetic order: on the k-points of the final runs in r²SCAN+U, an order with opposed spins at +0.8 meV per Mn has a gap about 0.4 eV wider than the given order's."]}, "run_times": {"this_property": ["HSE06 single point with band energies (18 atoms, 75 k-points, bands at 4 k-points, spin-polarised): 67 s on 16 vCPUs (Intel Xeon)."]}}